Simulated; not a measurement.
{"formula": "CsTbCdSe3", "space_group": "Cmcm", "property": "relaxed structure and ground state", "method": {"name": "PBE", "program": "VASP 6.6.1", "in_general": "The crystal is relaxed with density functional theory in VASP, a plane-wave PAW code, using PBE, a GGA functional, with spin. DFT starts from a learned potential's guess (PET-MAD or PET-OMat) where that lies near the starting structure, and from the starting structure too where the guess goes far. A few collinear magnetic orders are tried wherever a moment survives, and the relaxation keeps the starting symmetry unless such an order lowers it. All this is at 0 K, for perfectly ordered crystals, without zero-point energy, spin–orbit coupling, a Hubbard U or long-range dispersion forces. VASP gives the energies, forces and stresses, and our own optimiser moves the atoms and the cell, with the stress corrected for the finite cutoff.", "caveats": ["Holding 4f in the core can leave false steps in formation energy against La and Lu, which keep it in the valence. We haven't measured them in PBE. A frozen 4f shell overstates the lanthanides' contraction. In our r²SCAN tests against measured cells, insulators' volumes were typically 2% too large with Pr or Nd and 1 to 2% too small with Dy to Tm, against 0.5% too large with Y, La or Lu.", "Our PAW files hold the 4f electrons of Tb in the core, as those of a trivalent ion, so its 4f moments and levels are left out unless a method treats that shell by name."]}, "notes": ["Tb is calculated as trivalent, with its 4f electrons held in the core, so their moment and levels are left out.", "Holding 4f in the core can leave false steps in formation energy against La and Lu, which keep it in the valence. We haven't measured them in PBE. A frozen 4f shell overstates the lanthanides' contraction. In our r²SCAN tests against measured cells, insulators' volumes were typically 2% too large with Pr or Nd and 1 to 2% too small with Dy to Tm, against 0.5% too large with Y, La or Lu."], "structure": {"cell": {"a": 4.315, "b": 16.365, "c": 11.222}, "sites": [["Cs", "4c", 0, 0.2554, 0.25], ["Tb", "4a", 0, 0, 0], ["Cd", "4c", 0, 0.5387, 0.25], ["Se", "4c", 0, 0.9394, 0.25], ["Se", "8f", 0, 0.3831, 0.5465]], "relaxed_in": "PBE", "starting_structure": "a measured one from the Crystallography Open Database", "before_relaxation": {"space_group": "Cmcm", "cell": {"a": 4.261, "b": 15.832, "c": 11.11}, "sites": [["Cs", "4c", 0, 0.2574, 0.25], ["Tb", "4a", 0, 0, 0], ["Cd", "4c", 0, 0.5416, 0.25], ["Se", "4c", 0, 0.9402, 0.25], ["Se", "8f", 0, 0.3793, 0.546]]}}, "values": {"volume_Å3_per_atom": 33.02, "density_g_per_cm3": 5.37, "formation_energy_eV_per_atom": -1.378, "band_gap_eV": 2.06, "least_direct_gap_eV": 2.06, "magnetic_order_without_4f_moments": "none"}, "measured": ["Measured at 153 K: a = 4.261 Å, b = 15.832 Å and c = 11.110 Å (Mitchell et al., Inorganic Chemistry, 2003; COD 4313793). The relaxed volume is 5.7% larger. In the measured cell, the relaxed fractional coordinates put every atom within 0.06 Å of its measured place."], "notes_on_the_results": {"notes": ["Relaxed CsTbCdSe₃: space group Cmcm, 12 atoms in the primitive cell, 33.02 Å³ per atom, 5.37 g/cm³", "Neighbours: Cs has 8 Se (2 at 3.70, 4 at 3.87 and 2 at 3.93 Å). Tb has 6 Se (4 at 2.93 and 2 at 2.98 Å) [TbSe₆ octahedron, angles 85 to 95°]. Cd has 4 Se (2 at 2.62 and 2 at 2.70 Å) [CdSe₄ tetrahedron, angles 106 to 121°]. Se1 has 2 Cd at 2.70 Å (106° apart), 2 Tb at 2.98 Å and 2 Cs at 3.70 Å. Se2 has 1 Cd at 2.62 Å, 2 Tb at 2.93 Å and 3 Cs (2 at 3.87 and 1 at 3.93 Å). The shortest Tb–Cd distance is 3.60 Å.", "Formation energy: −1.378 eV per atom, from bcc Cs (space group Im-3m), hcp Tb (space group P6_3/mmc), hcp Cd (space group P6_3/mmc) and trigonal Se (space group P3_121).", "Magnetism: no moments survive from a start with parallel spins. Tb's 4f moment is left out, since its 4f electrons are held in the core.", "Band gap (PBE): 2.06 eV, direct, at Γ."]}, "run_times": {"this_calculation": ["VASP, PBE single point, 2 runs (12 atoms): 47 s (81 k-points) and 4.3 min (20 k-points, spin-polarised, light settings) on 16 vCPUs.", "The learned potential PET-OMat, finite-difference Hessian to precondition DFT's relaxation (12 atoms): 11 s on 4 vCPUs (AMD EPYC).", "VASP, PBE relaxation (12 atoms, 20 k-points, 3 steps): 74 s on 16 vCPUs (AMD EPYC).", "VASP, PBE single point with band energies (12 atoms, 24 k-points, bands at 53 k-points): 1.9 min on 16 vCPUs (AMD EPYC).", "Together these used 2.2 vCPU-hours."]}}